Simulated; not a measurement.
{"fragment": "Zr(cyclo[C(CH3)CHCCHCH])(CH3O)(MeCp)(CH3)", "formula": "ZrC14H19O", "abbreviations": {"MeCp": "methylcyclopentadienyl, C6H7"}, "face": "D0₂₃-ZrAl₃(110)", "about": "Part of a network of reactions for the thermal atomic layer deposition of ZrAl3 on itself. The slab was cut from the crystal at rev-vdW-DF2's lattice (a = 4.007, c = 17.296 Å), and is 8.6 Å thick, with its lowest 57% of atoms held and Al outermost. In rev-vdW-DF2 it had the lowest surface energy of 26 endings of 5 low-index faces that aren't polar, each in its smallest cell, at chemical potentials midway between those of the film's equilibria with its two neighbouring solids. In rev-vdW-DF2's tests of this slab with Cl, CO and an adatom, a finer k-mesh than the energies' moved an energy of adsorption by up to 0.03 eV (1.9%), a wider cell (where the site was the same) by 0.01 eV (0.7%), and more held layers by 0.05 eV (3.6%), where the percentages are of those energies' mean size. The film is taken to be this form of the crystal, though it may grow in another, or be amorphous.", "method": "Plane-wave PAW DFT. rev-vdW-DF2 made the structures and vibrations, from starts that learned potentials proposed, and r²SCAN+rVV10, optB88-vdW and RPBE are single points on those structures. optB88-vdW is close kin to rev-vdW-DF2, so their agreement shows little, and RPBE has no dispersion, so it binds large fragments too weakly. A star marks what is adsorbed. Each fragment is alone in its cell on a clean face, where a film that grows is crowded and rough. Energies are electronic, with no zero-point energy unless they say so. The slab is Al110Zr30, with its lowest 80 atoms held, in a cell of 2.45 nm² by 27.5 Å, with a dipole correction. Its k-mesh is 2×2 shifted for structures and 2×2 shifted for energies, which are extrapolated from a Gaussian smearing of 0.2 eV. Each energy had a search for lower electronic states. rev-vdW-DF2's also tested for a magnet, and the other methods have spin only where it found one. Free molecules and solids were relaxed in rev-vdW-DF2 too, in cells and meshes of their own, and each method has one cutoff for them and the slab. Atoms count as bonded within 1.22 times the sum of their covalent radii plus 0.1 Å, and hollows of different stacking aren't told apart. Wavenumbers are with the slab held still, so by the reduced mass the stretch of a bond to one of its atoms is too low, by up to about half where that atom is much the lighter.", "search": "The learned potential PET-MAD relaxed 112 starts, which were made by docking it at random sites. It then tried 96 changes to the lowest. Another learned potential relaxed 144 more starts. DFT relaxed 4 of the proposed structures.", "known_errors": ["Against 9 binding energies of H, O and small molecules on Ru, Rh and Ir, derived from measurements, the mean absolute error was 0.33 eV (29% of the mean size) in rev-vdW-DF2, 0.49 (43%) in r²SCAN+rVV10, 0.33 (29%) in optB88-vdW and 0.29 (25%) in RPBE. In rev-vdW-DF2, all of them were too strong. RPBE's error is mostly that of NH₃ and two alkanes, which it binds too weakly or not at all. In rev-vdW-DF2, 7 differences between them of over 0.2 eV (0.61 on average) were 25% off, and 100% had the right sign. So rev-vdW-DF2 missed our pass mark (0.2 eV and 25%, with differences under 50% off and 85% right in sign). Trends between faces are barely tested. No measured case had a halogen, a precursor or a large ligand, or was on Mo or a compound.", "In all 26 whole reactions that were checked against tabulated enthalpies (of metal halides, carbonyls and RuO₄), all four methods put the way from the gaseous precursor to the film too far uphill, by a mean 1.6 to 1.9 eV a molecule (47% to 57% of the mean size). Their spread doesn't show this error, and how it's shared among the steps is unknown.", "A random 75 early fragments were searched again, about three times as hard and from another seed. In rev-vdW-DF2 that found a state over 0.1 eV lower (3% of a mean formation energy) in 6 of them, by at most 0.8 eV. The larger ones among them had had about 50 to 65 starts on PET-MAD, where later ones have 112."], "first_starts_that_became_something_else_on_PET-MAD": {"Zr(cyclo[C(CH3)CHCCHCH])(CH3O)(MeCp)* + CH3*": 12, "Zr([CH3][C]1[CH][CH][C]([C]2([CH3])[CH][CH][CH][CH]2)[CH]1)(CH3O)(CH3)*": 1, "Zr(cyclo[C(CH3)CCHCHCH])(CH3O)(MeCp)(CH3)*": 1, "Zr([CH3][C]1[CH][CH][C]([CH]2[CH][CH][C]([CH3])[CH]2)[CH]1)(CH3O)(CH3)*": 1, "others": 2}, "formation_energy_eV": {"reaction": "Zr(solid) + 14 CH4(g) + H2O(g) → Zr(cyclo[C(CH3)CHCCHCH])(CH3O)(MeCp)(CH3)* + 19.5 H2(g)", "rev-vdW-DF2": 9.78, "r²SCAN+rVV10": 11.19, "optB88-vdW": 9.33, "RPBE": 13.65, "range": "4.32 eV, 39% of their mean size (1.86 eV without RPBE)", "signs": "agree"}, "in_rev-vdW-DF2": {"bonded": "C to 1 Al; O to 1 Al", "bonds_to_the_slab_Å": {"C26–Al(s)": [1.99], "O35–Al(s)": [1.9]}, "own_bonds_Å": {"Zr1–C2": 2.3, "Zr1–C10": 2.58, "C6–C10": 1.5, "Zr1–C11": 2.55, "C10–C11": 1.42, "Zr1–C13": 2.5, "C11–C13": 1.42, "Zr1–C15": 2.48, "C13–C15": 1.42, "Zr1–C17": 2.53, "C10–C17": 1.42, "C15–C17": 1.42, "Zr1–C23": 2.58, "C19–C23": 1.5, "Zr1–C24": 2.49, "C23–C24": 1.42, "Zr1–C26": 2.47, "C24–C26": 1.44, "Zr1–C27": 2.49, "C26–C27": 1.43, "Zr1–C29": 2.56, "C23–C29": 1.42, "C27–C29": 1.42, "Zr1–O35": 2.19, "C31–O35": 1.45}, "bader_charge_e": -1.03, "bader_charges_e": {"Zr1": 2.05, "C2": -0.41, "C6": 0.04, "C10": -0.11, "C11": -0.12, "C13": -0.16, "C15": -0.17, "C17": -0.17, "C19": 0.04, "C23": -0.12, "C24": -0.19, "C26": -0.78, "C27": -0.18, "C29": -0.13, "C31": 0.44, "O35": -1.33}, "work_function_eV": {"clean": 4.21, "with_it": 3.76}, "largest_move_of_a_slab_atom_Å": 0.21, "poses_and_their_eV_above_it_on_the_structures_mesh": [["C to 1 Al; O to 1 Al", 0.0], ["C to 1 Al; O to 1 Al", 0.04], ["Zr to 4 Al and 1 Zr; C to 1 Al; C to 2 Al; O to 1 Al", 0.12], ["Zr to 4 Al and 1 Zr; C to 1 Al (×5); O to 1 Al", 0.17]], "structure_Å": "Zr1 0.00 0.00 3.48; C2 -1.24 -0.72 5.28; H3 -2.09 -0.04 5.47; H4 -1.65 -1.72 5.07; H5 -0.67 -0.79 6.22; C6 -2.42 2.62 3.97; H7 -2.86 2.35 3.00; H8 -2.61 3.69 4.13; H9 -2.94 2.06 4.76; C10 -0.94 2.34 3.98; C11 -0.14 1.98 5.09; H12 -0.50 1.82 6.10; C13 1.20 1.85 4.66; H14 2.05 1.60 5.28; C15 1.24 2.14 3.27; H16 2.12 2.14 2.63; C17 -0.08 2.45 2.86; H18 -0.40 2.67 1.84; C19 2.98 -1.01 5.39; H20 3.66 -1.85 5.59; H21 3.60 -0.13 5.19; H22 2.40 -0.83 6.31; C23 2.09 -1.33 4.23; C24 2.25 -0.89 2.88; H25 3.01 -0.19 2.54; C26 1.28 -1.53 2.03; C27 0.51 -2.36 2.91; H28 -0.33 -2.98 2.60; C29 1.00 -2.23 4.23; H30 0.62 -2.75 5.11; C31 -2.87 -0.80 2.51; H32 -2.67 -1.88 2.61; H33 -3.67 -0.65 1.78; H34 -3.19 -0.39 3.48; O35 -1.67 -0.11 2.07; Al(s) 0.92 -1.21 0.10; Al(s) -1.51 0.20 0.20"}, "run_times": ["a search for a fragment's poses with the learned potential PET-MAD (175 atoms): 2,904 s on 16 vCPUs (AMD EPYC).", "relaxations with a learned potential, and not DFT (175 atoms): 66 s on one shared H100.", "rev-vdW-DF2 relaxation of a slab, 5 runs (140 to 175 atoms): 65 to 2,856 s each on 16 vCPUs (AMD EPYC, Intel Xeon).", "rev-vdW-DF2 single point on a slab, with a search for lower electronic states, 3 runs (140 to 175 atoms): 54 to 745 s each on 16 vCPUs (AMD EPYC, Intel Xeon).", "r²SCAN+rVV10 single point on a slab, with a search for lower electronic states, 2 runs (140 to 175 atoms): 157 to 318 s each on 16 vCPUs (AMD EPYC, Intel Xeon).", "optB88-vdW single point on a slab, with a search for lower electronic states, 2 runs (140 to 175 atoms): 87 to 197 s each on 16 vCPUs (Intel Xeon).", "RPBE single point on a slab, with a search for lower electronic states, 2 runs (140 to 175 atoms): 33 to 115 s each on 16 vCPUs (AMD EPYC, Intel Xeon).", "rev-vdW-DF2 force constants of an adsorbate by finite differences in the DFT code, 6 runs (175 atoms): 1,218 to 4,951 s each on 16 vCPUs (AMD EPYC, Intel Xeon)."]}